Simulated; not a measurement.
{"formula": "La3Cu3As4", "space_group": "I-43d", "property": "relaxed structure and formation energy", "method": {"name": "r²SCAN", "program": "dft", "known_error": "On compounds other than oxides and halides in our tests, it missed measured formation enthalpies by 0.06 eV per atom and volumes by 1.6% on average. Its competing phases and elements may have used any of our builds. Put on one zero, their energies agreed within 0.13 meV per atom in nine of ten, but about one magnetic run in fifty ended in another state."}, "notes": ["A learned potential took the relaxation's first steps, and DFT finished it. No distortion of lower symmetry was looked for, except any that an order of spins or orbitals brings, so the crystal may be unstable against one.", "The hull is built from a list of measured and predicted phases of these elements, in the same method. Most of those were relaxed by a learned potential and then loosely by DFT, which in a few left the potential's cell as it was.", "In our tests the cohesive energies of 22 transition metals missed by 0.4 eV per atom on average, and a compound carries its elements' errors in proportion.", "The formation energy is relative to double hcp La, fcc Cu and black As (not its usual form).", "Our list of phases has no other structure of this formula, so none was compared."], "structure": {"cell": {"a": 9.44}, "sites": [["La", "12a", 0.375, 0, 0.25], ["Cu", "12b", 0.875, 0, 0.25], ["As", "16c", 0.0751, 0.0751, 0.0751]], "relaxed_in": "r²SCAN", "before_relaxation": {"source": "a calculated one from the Open Quantum Materials Database", "space_group": "I-43d", "cell": {"a": 9.44}, "sites": [["La", "12a", 0.375, 0, 0.25], ["Cu", "12b", 0.875, 0, 0.25], ["As", "16c", 0.0773, 0.0773, 0.0773]]}}, "values": {"formation_energy_eV_per_atom": -1.03, "energy_above_hull_meV_per_atom": 106, "cohesive_energy_eV_per_atom": 4.53, "band_gap_eV": 0.72, "gap_is_direct": true, "least_direct_gap_eV": 0.72, "density_g_per_cm3": 7.16, "volume_Å3_per_atom": 21.03, "magnetic_order": "none", "dimensions_of_bonding": 3, "is_polar": false, "nearest_neighbours_Å": {"Cu–As": 2.61, "La–Cu": 2.89}, "neighbours": {"La": "4 Cu at 2.89 Å and 8 As (4 at 3.19 and 4 at 3.35 Å)", "Cu": "4 As at 2.61 Å and 4 La at 2.89 Å", "As": "3 Cu at 2.61 Å and 6 La (3 at 3.19 and 3 at 3.35 Å)"}, "lowest_mixture_of_other_formulas": [{"formula": "LaCu2As2", "space_group": "Pnma", "share_of_atoms": 0.5, "formation_energy_eV_per_atom": -0.802, "structure_is_by_analogy": true}, {"formula": "LaAs", "space_group": "Fm-3m", "share_of_atoms": 0.4, "formation_energy_eV_per_atom": -1.838, "structure_is_from": "the Materials Project"}, {"formula": "Cu", "share_of_atoms": 0.1}], "energy_above_that_mixture_meV_per_atom": 106}, "notes_on_the_results": {"notes": ["Through its 8 As, La shares faces with 8 La and 4 Cu, edges with 4 La and 2 Cu, and corners with 8 La and 8 Cu. Through its 4 As, Cu shares faces with 4 La, edges with 2 La, and corners with 8 La and 8 Cu (Cu–As–Cu 116°).", "The relaxed crystal is itself among the listed phases, one built by analogy with a form of La₃Cu₃Sb₄.", "No moments survive from a start with parallel spins.", "The band gap is direct, at Γ.", "At its size, the gap in r²SCAN is typically 20 to 40% too narrow, by our tests, and can be under half the real one."]}, "run_times": {"relaxation_and_ground_state": ["The learned potential PET-MAD, first guess at the structure, which DFT may not use (20 atoms): 18 s on 4 vCPUs (AMD EPYC).", "r²SCAN single point, 3 runs (20 atoms): from 31 s (5×5×5 k-mesh) to 43 s (128 k-points) on 4 vCPUs (AMD EPYC), summing to 1.8 min.", "r²SCAN relaxation (20 atoms, 4×4×4 k-mesh, 5 steps): 30 s on 16 vCPUs (AMD EPYC).", "r²SCAN single point with band energies, 2 runs (20 atoms, 4×4×4 k-mesh, bands at 32 k-points): 13 to 22 s each on 16 vCPUs (AMD EPYC).", "r²SCAN single point with band energies (20 atoms, 4×4×4 k-mesh, bands at 2 k-points): 23 s on 4 vCPUs (AMD EPYC).", "Together these used 27 vCPU-minutes."]}}